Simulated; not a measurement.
{"formula": "Ra3MnPaS6", "space_group": "R-3c", "property": "relaxed structure and formation energy", "method": {"name": "r²SCAN+rVV10", "program": "dft", "known_error": "On compounds of Pa to Cm in our tests, with or without rVV10, it missed over 50 measured formation enthalpies by 0.07 to 0.08 eV per atom and 147 volumes by 2.2% on average."}, "notes": ["DFT took every step of the relaxation. No distortion of lower symmetry was looked for, except any that an order of spins or orbitals brings, so the crystal may be unstable against one.", "The values with spin–orbit coupling rest on a further run, with no atom moved and the spins started along c. All the others leave it out. With Pa to Cm we haven't tested the coupling's effect on the formation energy against measurement, and it can differ much between functionals and between programs.", "The hull is built from a list of measured and predicted phases of these elements, in the same method. Most of those were relaxed by a learned potential and then loosely by DFT, which in a few left the potential's cell as it was.", "In our tests the cohesive energies of 22 transition metals missed by 0.4 eV per atom on average, and a compound carries its elements' errors in proportion.", "In our tests the cohesive energies of Th to Cm missed by up to 1 eV per atom.", "Our list of phases has no other structure of this formula, so none was compared.", "Nearly all the compounds of Ra from which the hull is built are copies of like elements' compounds, so a missing competing phase is likelier than usual.", "Few compounds of Pa have been made, so a missing competing phase is likelier than usual.", "A partly filled 5f shell has several states in r²SCAN, and a calculation can end in one that is up to 0.1 eV per atom above the lowest, with another gap and another ranking of the magnetic orders.", "The moments on protactinium are the spins alone, without the orbital moment, which opposes the spin and is usually as large or larger. The real moments on protactinium, and their order, may be quite different, or they may vanish.", "Radium and protactinium have no stable isotopes, so this crystal is radioactive.", "Its gap is called direct or indirect in the zone of the magnetic cell, which is twice as large as the crystal's primitive cell and folds its bands. r²SCAN puts the filled 5f levels of protactinium too high and the empty ones too low, so the real gap may be much wider than r²SCAN's.", "With spin–orbit coupling a gap in r²SCAN+rVV10 is usually too narrow, so it needn't be nearer the real one than the gap without.", "r²SCAN+rVV10 can choose the wrong magnetic order, or give one to a crystal that really has none."], "caution": "Some of these results are doubtful; see the notes after them.", "structure": {"cell": {"a": 12.35, "c": 13.813}, "sites": [["Ra", "18e", 0.3795, 0, 0.25], ["Mn", "6b", 0, 0, 0], ["Pa", "6a", 0, 0, 0.25], ["S", "36f", 0.024, 0.1765, 0.3825]], "relaxed_in": "r²SCAN+rVV10", "before_relaxation": {"source": "a guess, made by putting other elements into another crystal's structure, with its cell estimated from like compounds, by learned potentials and a fit to DFT's volumes", "space_group": "R-3c", "cell": {"a": 12.537, "c": 13.837}, "sites": [["Ra", "18e", 0.3793, 0, 0.25], ["Mn", "6b", 0, 0, 0], ["Pa", "6a", 0, 0, 0.25], ["S", "36f", 0.0241, 0.1793, 0.3836]]}}, "values": {"formation_energy_eV_per_atom": -2.061, "energy_above_hull_meV_per_atom": 0, "cohesive_energy_eV_per_atom": 5.13, "band_gap_eV": 0.6, "gap_is_direct": true, "least_direct_gap_eV": 0.6, "density_g_per_cm3": 6.32, "volume_Å3_per_atom": 27.64, "magnetic_order": "antiferromagnetic", "kind_of_order_is_decided_in_this_method": true, "net_moment_μB_per_formula_unit": 0.0, "formation_energy_with_spin_orbit_eV_per_atom": -2.058, "band_gap_with_spin_orbit_eV": 0.47, "dimensions_of_bonding": 3, "is_polar": false, "nearest_neighbours_Å": {"Mn–S": 2.61, "Pa–S": 2.75, "Ra–S": 3.24}, "neighbours": {"Ra": "8 S at 3.24 to 3.39 Å", "Mn": "6 S at 2.61 Å [MnS₆ octahedron, angles 85 to 95°]", "Pa": "6 S at 2.75 Å [PaS₆ trigonal prism]", "S": "1 Mn at 2.61 Å, 1 Pa at 2.75 Å and 4 Ra at 3.24 to 3.39 Å"}, "shortest_distances_of_other_pairs_Å": {"Mn–Pa": 3.45}, "lowest_mixture_of_other_formulas": [{"formula": "Ra2MnS3", "space_group": "Pnma", "share_of_atoms": 0.545, "formation_energy_eV_per_atom": -1.945, "structure_is_by_analogy": true}, {"formula": "RaPaS3", "space_group": "Pnma", "share_of_atoms": 0.455, "formation_energy_eV_per_atom": -2.145, "structure_is_by_analogy": true}], "energy_above_that_mixture_meV_per_atom": -25}, "notes_on_the_results": {"notes": ["Through its 8 S, Ra shares faces with 4 Ra and 2 Mn, edges with 4 Ra and 3 Pa, and corners with 4 Ra, 2 Mn and 2 Pa. Through its 6 S, Mn shares faces with 6 Ra and 2 Pa, and corners with 6 Ra. Through its 6 S, Pa shares faces with 2 Mn, edges with 9 Ra, and corners with 6 Ra.", "The formation energy is relative to bcc Ra, antiferromagnetic δ-Mn (lower in r²SCAN+rVV10 than its usual form), tetragonal Pa and orthorhombic S₈.", "The relaxed crystal is itself among the listed phases, one built by analogy with a form of Ba₃MnUS₆.", "Spin–orbit coupling changes the gap by at most a third, and on average narrows the direct gaps by under a third of the least one, so the bands are taken not to be inverted by it. Its band edges weren't searched for again with spin–orbit coupling, so its gap with that may be too wide.", "A run with spin–orbit coupling can settle in several states, so it was started both afresh and from the saved density of a run without the coupling. The start from the density gives the values with the coupling, since it ended 101 meV per Pa atom below the fresh start, which had a gap of 0.34 eV. These starts can't rule out a still lower state. Each run that read the density was on the DFT code, and its time includes a repeat of the run that saved it."]}, "run_times": {"relaxation_and_ground_state": ["r²SCAN+rVV10 single point, 15 runs (spin-polarised): from 21 s (22 atoms, 3×3×3 k-mesh, light settings) to 6.5 min (88 atoms, 8 k-points, light settings) on 16 vCPUs (Intel Xeon), summing to 36 min.", "r²SCAN+rVV10 single point (22 atoms, 20 k-points, spin-polarised, light settings): 73 s on 4 vCPUs (Intel Xeon).", "r²SCAN+rVV10 relaxation (22 atoms, 54 k-points, spin-polarised, 6 steps): 4.9 min on 16 vCPUs (Intel Xeon).", "r²SCAN+rVV10 single point with band energies, 4 runs (44 atoms, spin-polarised): from 3.6 min (12 k-points, bands at 13 k-points) to 13 min (40 k-points, bands at 57 k-points) on 16 vCPUs (Intel Xeon), summing to 33 min.", "r²SCAN+rVV10+SOC single point with band energies, 2 runs (44 atoms, 12 k-points, bands at 13 k-points): 45 min to 2.4 h each on 16 vCPUs (Intel Xeon).", "Together these used 71 vCPU-hours."]}}